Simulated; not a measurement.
{"subject": "A step of wet etching: the Si–O bond of Si(CH₃)₃–OSiH₃, attacked in water by HO₂⁻, keeping its O–O bond, with 3 further water molecules", "context": "The cluster is a free molecule that stands for one site of a low-k organosilicate, with no lattice to hold it. The etchant is met in the SC-1 clean. Clusters and etchants are crossed systematically, so this needn't be a workable etch, and one step's rate isn't a film's etch rate.", "cluster_smiles": "C[Si:1](C)(C)[O:2][SiH3]", "etchant_smiles": "[O-:3]O", "numbered_atoms": "1 is the centre, 2 leaves it, and 3 or an atom like it attacks. Protons on N, O, S and halogens are free to move, so the names are of the starting forms.", "total_charge": -1, "method": {"search": "A learned potential (OrbMol-v2), with a correction for the solvent that we fitted to DFT, searched at random for the complexes, intermediates and saddles, with protons passing directly or by way of the other molecules. It kept only paths on which the named etchant breaks the named bond, though a water may bind the centre too, and which leave the cluster's other bonds whole. So an attack by another of the molecules, on another bond or on a capping group may be faster. Most of that search ran on a quicker network that we taught to copy the potential, which then refined the lowest. All structures are closed shells, so no path by way of radicals, or of the solid's own electrons and holes, was searched.", "structures_and_vibrations": "B3LYP-D4 in PySCF, in a C-PCM continuum of water with SMD's radii (but at least 2 Å for metals), then converged the lowest candidates, followed each saddle downhill to both its ends by relaxations in short steps, and gave the vibrations, by differences of its forces. Its basis is def2-SVP on H to F, and def2-TZVP on heavier atoms without the main groups' f functions, with diffuse functions on N, chalcogens and halogens. Every structure, vibration and energy here is from DFT or beyond. ", "energies": "Final energies are single points by PySCF, in the def2-TZVPD basis with density fitting, in SMD's continuum of water at 25 °C, with SMD18's radii for Br and I and at least 2 Å for each metal. Elements past Kr have def2's scalar-relativistic core potentials, and there is no other relativity, no spin–orbit coupling and no counterpoise correction. The second continuum is C-PCM, with 1.2 times the van der Waals radii (1.32 Å for H, and at least 2.4 Å for metals) and no surface tensions. The values in a vacuum are on the same structures. There most ions with two or more negative charges don't bind their last electrons, which only the basis holds in. CCSD(T) is a composite estimate of its basis limit in a vacuum, with ωB97M-V's solvation energy added: Hartree–Fock in quadruple zeta, MP2's correlation extrapolated from triple and quadruple zeta (both by PySCF), and Psi4's DLPNO-CCSD(T) less its local MP2 in triple zeta, with its normal cut-offs, but for a tight one on pairs and looser ones on triples. The bases are jun-cc-pV(n+d)Z for H, B to F and Al to Cl, cc-pwCVnZ for the d block, and aug-cc-pwCVnZ less its highest diffuse shell for the heavier p block, with core potentials from Cu on. The d block's outer cores and the heavier p block's d shells are correlated, and other cores are frozen. On 14 small reactions of ours, the local approximation was 0.014 eV (0.6% of their mean size) from canonical CCSD(T) on average, and at most 0.04 eV (3%), and bound every complex a little too weakly.", "charges_and_bond_orders": "Charges, Wiberg's bond orders (both in intrinsic atomic orbitals) and frontier levels are ωB97M-V's in SMD. Atoms are numbered by their lines in that point's own structure, and angles are in degrees.", "free_energies": "A free energy adds to each method's energy the zero-point and thermal terms of a rigid rotor and harmonic oscillator, with Grimme's free-rotor entropy for soft modes, at 1 mol/L. Each state is the lowest arrangement that was found for it, with no symmetry number or entropy of conformers, so values are for one bond. Changes of conformer and of hydrogen bonds, the moves of protons away from an intermediate's centre or within the reactants' and products' complexes, and a metal's uptake of water are all taken to be fast.", "barriers_and_rates": "The barrier is the largest rise in free energy along the path, from the separate reactants, their complex, or any intermediate that is reached before that rise's top. B3LYP-D4, with estimated thermal terms, judges which minima off the path are so reached. But where such a minimum seemed deep enough to raise the barrier, and its way in lay within about 30 kJ/mol of that top, ωB97M-V at 25 °C settles it for all methods. Every method's barrier is along the path that is lowest by ωB97M-V, which needn't be its own lowest. Rates are Eyring's, with no tunnelling or recrossing. The continuum is that of pure water at 25 °C at every temperature, which is a rough stand-in for a hot or concentrated bath, and its own entropy is counted in the energy. Bringing molecules together costs a gas's entropy here, so a barrier from the separate reactants probably grows too fast with temperature, by roughly 15 kJ/mol in 100 K, and these rates give no reliable activation energy."}, "known_errors": "These calculations missed their check against measurements, in every method. On 31 measured rates of molecules in water, ωB97M-V's barriers are 13 kJ/mol (17%) off on average, which is over a hundredfold in rate. It orders 49 of 53 clearly different pairs of molecules' rates rightly, but its differences are about as far off as the measured ones are large. Against 19 etch rates of Si, Ge and their compounds, each taken as one site's barrier, it's 27 kJ/mol (30%) off, and orders only 16 of 21 clear pairs rightly, so it doesn't predict selectivities. Its 22 activation energies are 30 kJ/mol (51%) too low on average. No molecule tested an oxidation, fluoride's attack on Si, or any bond of Si or Ge but Si–O, and nothing tested HfO₂, ZrO₂, a low-k film or any III–V compound but AlN. For Si–O bonds, ωB97M-V's barriers are 13 kJ/mol (19%) too high on average for four methylsiloxanes with H₃O⁺ and OH⁻, but 30 (30%) too low against six etch rates of silica. In our own tests, three new searches in place of the one, with an earlier and less thorough way of following them up, moved 102 barriers by 4 kJ/mol (6%) on average, 13 of them by over 10, and by at most 26. Converging and vibrating the structures again in a triple-zeta basis on every atom moved 21 smaller cases' barriers by 1.2 kJ/mol (1.4%) on average, and by at most 4. The forces leave out the grid's response. Adding it, on a finer grid, moved 34 structures' free energies by 0.3 kJ/mol on average (0.4% of a typical barrier), and by at most 3.", "separate_reactants": {"about": "The zero of every level is the cluster alone at 1 mol/L, and the etchant together with its waters at 1 mol/L, each in the continuum. The etchant's waters are arranged as in a further search, for forms with fewer hydrogen bonds, whose softer vibrations lower the free energy. ", "cluster": {"centre": "Si2", "centre's_charge": 1.59, "centre's_neighbours": [{"atoms": "Si2–O5", "group": "O(Si), which leaves", "length_ang": 1.673, "bond_order": 0.7, "charge": -1.01, "hydrogen_bonds_accepted": 0}, {"atoms": "Si2–C1", "group": "CH₃", "length_ang": 1.865, "bond_order": 0.82, "charge": -0.92, "angle_from_the_leaving_atom": 108}, {"atoms": "Si2–C3", "group": "CH₃", "length_ang": 1.862, "bond_order": 0.84, "charge": -0.91, "angle_from_the_leaving_atom": 107}, {"atoms": "Si2–C4", "group": "CH₃", "length_ang": 1.865, "bond_order": 0.82, "charge": -0.92, "angle_from_the_leaving_atom": 108}], "highest_filled_eV": -10.222, "lowest_empty_eV": 1.002}, "etchant_with_its_waters": {"molecules": "HO₂⁻ + 3 H₂O", "highest_filled_eV": -8.871, "imaginary_modes_counted_as_real_per_cm": ["54i"]}}, "mechanism": "associative: the centre takes a new group, and the bond breaks afterwards", "lowest_path_found": [{"point": "the reactants' complex", "molecules": "Si₂C₃H₁₂O + HO₂⁻ + 3 H₂O", "free_energy_at_25_C_kJ_per_mol": {"ωB97M-V": 35.2, "PBE0-D3(BJ)": 34.5, "r²SCAN-D4": 32.6, "LC-ωPBE-D3(BJ)": 36.2, "ωB97M-V in C-PCM": 43.3}, "energy_without_thermal_terms_by_ωB97M-V_kJ_per_mol": -30.3, "centre": "Si2", "centre's_charge": 1.57, "centre's_neighbours": [{"atoms": "Si2–O5", "group": "O(Si), which leaves", "length_ang": 1.687, "bond_order": 0.68, "charge": -0.99, "hydrogen_bonds_accepted": 1}, {"atoms": "Si2–C1", "group": "CH₃", "length_ang": 1.864, "bond_order": 0.84, "charge": -0.91, "angle_from_the_leaving_atom": 108}, {"atoms": "Si2–C3", "group": "CH₃", "length_ang": 1.86, "bond_order": 0.84, "charge": -0.9, "angle_from_the_leaving_atom": 107}, {"atoms": "Si2–C4", "group": "CH₃", "length_ang": 1.862, "bond_order": 0.83, "charge": -0.91, "angle_from_the_leaving_atom": 108}]}, {"point": "saddle 1", "what": "Between the two ends of its descents, Si2–O7 forms.", "unstable_mode_per_cm": "68i", "that_mode_mostly_changes": ["Si2–O7"], "free_energy_at_25_C_kJ_per_mol": {"ωB97M-V": 67.0, "PBE0-D3(BJ)": 74.7, "r²SCAN-D4": 67.9, "LC-ωPBE-D3(BJ)": 77.8, "ωB97M-V in C-PCM": 65.3}, "energy_without_thermal_terms_by_ωB97M-V_kJ_per_mol": -5.1, "centre": "Si2", "centre's_charge": 1.52, "centre's_neighbours": [{"atoms": "Si2–O5", "group": "O(Si), which leaves", "length_ang": 1.764, "bond_order": 0.56, "charge": -1.04, "hydrogen_bonds_accepted": 0}, {"atoms": "Si2–C1", "group": "CH₃", "length_ang": 1.881, "bond_order": 0.83, "charge": -0.88, "angle_from_the_leaving_atom": 94}, {"atoms": "Si2–C3", "group": "CH₃", "length_ang": 1.88, "bond_order": 0.83, "charge": -0.88, "angle_from_the_leaving_atom": 97}, {"atoms": "Si2–C4", "group": "CH₃", "length_ang": 1.885, "bond_order": 0.82, "charge": -0.88, "angle_from_the_leaving_atom": 97}, {"atoms": "Si2–O7", "group": "O(O)", "length_ang": 2.266, "bond_order": 0.23, "charge": -0.52, "hydrogen_bonds_accepted": 2, "angle_from_the_leaving_atom": 174}]}, {"point": "intermediate 1", "what": "an adduct", "molecules": "Si₂C₃H₁₃O₃⁻ + 3 H₂O", "free_energy_at_25_C_kJ_per_mol": {"ωB97M-V": 61.4, "PBE0-D3(BJ)": 72.7, "r²SCAN-D4": 64.3, "LC-ωPBE-D3(BJ)": 73.2, "ωB97M-V in C-PCM": 60.4}, "energy_without_thermal_terms_by_ωB97M-V_kJ_per_mol": -16.3, "centre": "Si2", "centre's_charge": 1.5, "centre's_neighbours": [{"atoms": "Si2–O5", "group": "O(Si), which leaves", "length_ang": 1.881, "bond_order": 0.44, "charge": -1.02, "hydrogen_bonds_accepted": 1}, {"atoms": "Si2–C1", "group": "CH₃", "length_ang": 1.898, "bond_order": 0.81, "charge": -0.87, "angle_from_the_leaving_atom": 89}, {"atoms": "Si2–C3", "group": "CH₃", "length_ang": 1.89, "bond_order": 0.82, "charge": -0.88, "angle_from_the_leaving_atom": 89}, {"atoms": "Si2–C4", "group": "CH₃", "length_ang": 1.889, "bond_order": 0.82, "charge": -0.88, "angle_from_the_leaving_atom": 93}, {"atoms": "Si2–O7", "group": "O(O)", "length_ang": 1.948, "bond_order": 0.4, "charge": -0.55, "hydrogen_bonds_accepted": 1, "angle_from_the_leaving_atom": 172}]}, {"point": "saddle 2", "what": "Between the two ends of its descents, Si2–O5 breaks.", "unstable_mode_per_cm": "89i", "that_mode_mostly_changes": ["Si2–O5"], "free_energy_at_25_C_kJ_per_mol": {"ωB97M-V": 72.6, "PBE0-D3(BJ)": 81.3, "r²SCAN-D4": 74.5, "LC-ωPBE-D3(BJ)": 83.4, "ωB97M-V in C-PCM": 74.1}, "energy_without_thermal_terms_by_ωB97M-V_kJ_per_mol": -6.2, "centre": "Si2", "centre's_charge": 1.52, "centre's_neighbours": [{"atoms": "Si2–O5", "group": "O(Si), which leaves", "length_ang": 2.272, "bond_order": 0.22, "charge": -1.02, "hydrogen_bonds_accepted": 2}, {"atoms": "Si2–C1", "group": "CH₃", "length_ang": 1.879, "bond_order": 0.83, "charge": -0.88, "angle_from_the_leaving_atom": 84}, {"atoms": "Si2–C3", "group": "CH₃", "length_ang": 1.884, "bond_order": 0.83, "charge": -0.87, "angle_from_the_leaving_atom": 84}, {"atoms": "Si2–C4", "group": "CH₃", "length_ang": 1.877, "bond_order": 0.83, "charge": -0.88, "angle_from_the_leaving_atom": 86}, {"atoms": "Si2–O7", "group": "O(O)", "length_ang": 1.81, "bond_order": 0.54, "charge": -0.58, "hydrogen_bonds_accepted": 0, "angle_from_the_leaving_atom": 173}]}, {"point": "the products' complex", "molecules": "SiC₃H₁₀O₂ + SiH₃O⁻ + 3 H₂O", "free_energy_at_25_C_kJ_per_mol": {"ωB97M-V": 27.6, "PBE0-D3(BJ)": 27.2, "r²SCAN-D4": 19.3, "LC-ωPBE-D3(BJ)": 35.2, "ωB97M-V in C-PCM": 24.6}, "energy_without_thermal_terms_by_ωB97M-V_kJ_per_mol": -46.1, "centre": "Si2", "centre's_charge": 1.58, "centre's_neighbours": [{"atoms": "Si2–O5", "group": "O(Si), which leaves", "length_ang": 4.06, "bond_order": 0, "charge": -1.03, "hydrogen_bonds_accepted": 3}, {"atoms": "Si2–C1", "group": "CH₃", "length_ang": 1.862, "bond_order": 0.84, "charge": -0.91}, {"atoms": "Si2–C3", "group": "CH₃", "length_ang": 1.861, "bond_order": 0.85, "charge": -0.91}, {"atoms": "Si2–C4", "group": "CH₃", "length_ang": 1.861, "bond_order": 0.84, "charge": -0.91}, {"atoms": "Si2–O7", "group": "O(O)", "length_ang": 1.711, "bond_order": 0.66, "charge": -0.54, "hydrogen_bonds_accepted": 1}]}], "barrier": {"at_25_C_kJ_per_mol": {"ωB97M-V": 72.6, "PBE0-D3(BJ)": 81.3, "r²SCAN-D4": 74.5, "LC-ωPBE-D3(BJ)": 83.4, "ωB97M-V in C-PCM": 74.1}, "range_over_the_methods_kJ_per_mol": 10.8, "that_range_as_percent_of_ωB97M-V's_barrier": 15, "by_ωB97M-V_it_runs": "from the separate reactants to saddle 2", "its_parts_by_ωB97M-V_kJ_per_mol": {"energy_in_a_vacuum": -61.4, "the_continuum": 55.2, "zero_point_energy": 16.2, "thermal_enthalpy": -5.2, "minus_T_times_entropy": 67.8}, "the_same_rise_by_the_structures'_B3LYP-D4_kJ_per_mol": 92.2}, "rates": [{"celsius": 25, "barrier_by_ωB97M-V_kJ_per_mol": 72.6, "log10_of_the_rate_per_second_with_1_mol_per_L_of_etchant": {"ωB97M-V": 0.1, "PBE0-D3(BJ)": -1.5, "r²SCAN-D4": -0.3, "LC-ωPBE-D3(BJ)": -1.8, "ωB97M-V in C-PCM": -0.2}, "log10_of_the_dilute_rate_constant_from_the_separate_reactants_by_ωB97M-V_L_per_mol_s": 0.1}, {"celsius": 80, "barrier_by_ωB97M-V_kJ_per_mol": 84.2, "log10_of_the_rate_per_second_with_1_mol_per_L_of_etchant": {"ωB97M-V": 0.4, "PBE0-D3(BJ)": -0.9, "r²SCAN-D4": 0.1, "LC-ωPBE-D3(BJ)": -1.2, "ωB97M-V in C-PCM": 0.2}}], "net_reaction": {"about": "That bond's reaction with the neutral reagent, between separate molecules in the continuum with no explicit water, each at 1 mol/L but for water, which is pure. Against eight measured equilibria, ωB97M-V's net reactions are 28 kJ/mol (109%) too favourable for the four in which HF replaces a borate's OH, and 6 (47%) off on average for the rest.", "smiles": "C[Si](C)(C)O[SiH3] + OO >> C[Si](C)(C)OO + O[SiH3]", "free_energy_at_25_C_kJ_per_mol": {"ωB97M-V": 20.1, "PBE0-D3(BJ)": 22.4, "r²SCAN-D4": 17.8, "LC-ωPBE-D3(BJ)": 24.7, "CCSD(T)": 21.1, "ωB97M-V in C-PCM": 21.1}, "energy_without_thermal_terms_by_ωB97M-V_kJ_per_mol": 23.0}, "starts_in_the_search": 10588, "series": ["Si–OSiH₃, with OH or CH₃ on the centre, in which what changes is the number of CH₃ groups on the centre", "Si–OSiH₃, with F or CH₃ on the centre, in which what changes is the number of CH₃ groups on the centre", "Si–OSiH₃, with OSiH₃ or CH₃ on the centre, in which what changes is the number of CH₃ groups on the centre", "Si(CH₃)₂R–OSiH₃, in which what changes is the group R on the centre", "Si(CH₃)₃–OSiH₃ with each etchant"], "structures_ang": {"the separate cluster": ["C 0.764 1.252 1.228", "Si 0.421 -0.185 0.090", "C 1.201 -1.754 0.718", "C 0.972 0.202 -1.650", "O -1.230 -0.450 0.065", "Si -2.669 0.259 -0.264", "H 1.847 1.455 1.278", "H 0.409 1.042 2.251", "H 0.264 2.168 0.873", "H 2.298 -1.651 0.758", "H 0.963 -2.605 0.058", "H 0.844 -1.995 1.733", "H 0.472 1.108 -2.032", "H 0.740 -0.631 -2.334", "H 2.061 0.376 -1.682", "H -2.909 1.408 0.646", "H -3.740 -0.747 -0.069", "H -2.708 0.747 -1.667"], "the reactants' complex": ["C -0.162 2.020 2.741", "Si 0.355 0.829 1.402", "C 1.412 -0.544 2.076", "C 1.191 1.721 -0.002", "O -1.040 0.104 0.791", "Si -2.643 0.481 0.689", "O 0.185 -1.580 -1.900", "O -0.469 -2.191 -0.742", "O -1.148 0.571 -2.617", "O 2.744 -1.566 -1.369", "O -0.358 -3.235 -3.860", "H -0.690 1.499 3.557", "H 0.724 2.516 3.171", "H -0.827 2.806 2.345", "H 1.663 -1.274 1.291", "H 2.356 -0.137 2.478", "H 0.895 -1.076 2.891", "H 1.480 1.019 -0.800", "H 2.103 2.230 0.353", "H 0.523 2.483 -0.437", "H -3.304 -0.559 -0.130", "H -2.832 1.814 0.065", "H -3.247 0.501 2.045", "H -0.661 -1.415 -0.173", "H -0.813 1.292 -2.065", "H -0.640 -0.244 -2.309", "H 1.748 -1.557 -1.555", "H 2.867 -0.914 -0.665", "H -1.246 -3.001 -4.166", "H -0.166 -2.591 -3.103"], "saddle 1": ["C -0.601 0.829 1.291", "Si 0.831 0.555 0.103", "C 1.817 -1.045 0.186", "C 0.900 1.554 -1.494", "O 1.959 1.552 1.022", "Si 3.352 2.343 0.780", "O -0.766 -0.698 -0.906", "O -0.375 -1.397 -2.123", "O -4.055 -1.884 0.904", "O -1.438 -2.638 0.694", "O -3.348 -0.090 -1.234", "H -1.547 0.349 1.010", "H -0.780 1.913 1.391", "H -0.309 0.458 2.289", "H 2.897 -0.834 0.135", "H 1.626 -1.531 1.159", "H 1.561 -1.761 -0.606", "H 1.924 1.535 -1.908", "H 0.211 1.234 -2.288", "H 0.671 2.608 -1.262", "H 4.008 2.610 2.089", "H 4.309 1.566 -0.060", "H 3.142 3.655 0.105", "H -0.106 -0.673 -2.713", "H -4.601 -2.643 0.648", "H -3.122 -2.221 0.884", "H -1.129 -1.888 0.082", "H -0.929 -2.523 1.510", "H -2.368 -0.270 -1.146", "H -3.737 -0.665 -0.544"], "intermediate 1": ["C -1.471 0.543 0.626", "Si -0.075 0.327 -0.641", "C 1.086 -1.162 -0.715", "C 0.158 1.658 -1.962", "O 1.109 1.159 0.561", "Si 1.565 2.685 0.859", "O -1.448 -0.604 -1.662", "O -0.988 -1.125 -2.944", "O 1.280 -0.520 2.676", "O -1.910 -2.775 -0.164", "O -0.560 -2.667 2.324", "H -2.458 0.183 0.300", "H -1.561 1.616 0.862", "H -1.212 0.031 1.565", "H 2.113 -0.821 -0.925", "H 1.112 -1.667 0.263", "H 0.807 -1.907 -1.472", "H 1.228 1.832 -2.160", "H -0.330 1.420 -2.918", "H -0.264 2.614 -1.606", "H 2.220 2.757 2.196", "H 2.544 3.200 -0.141", "H 0.420 3.641 0.873", "H -1.371 -0.492 -3.573", "H 1.222 0.118 1.915", "H 0.986 -0.013 3.448", "H -1.745 -1.982 -0.753", "H -1.527 -3.524 -0.643", "H 0.049 -1.899 2.372", "H -0.980 -2.625 1.436"], "saddle 2": ["C -2.261 0.163 0.424", "Si -0.604 0.999 0.720", "C -0.026 2.413 -0.383", "C 0.658 0.073 1.755", "O 0.102 -0.303 -1.003", "Si -0.300 -0.132 -2.562", "O -1.114 2.204 1.970", "O -1.683 1.570 3.151", "O 2.645 -3.067 -0.261", "O 2.767 -0.326 -0.865", "O -0.155 -2.834 -0.253", "H -3.019 0.469 1.162", "H -2.164 -0.932 0.465", "H -2.643 0.418 -0.577", "H -0.654 2.487 -1.286", "H 1.011 2.246 -0.712", "H -0.074 3.384 0.134", "H 1.626 0.600 1.710", "H 0.344 0.055 2.810", "H 0.820 -0.960 1.423", "H -0.358 -1.455 -3.257", "H -1.632 0.509 -2.768", "H 0.685 0.698 -3.320", "H -2.638 1.712 3.024", "H 1.663 -3.106 -0.216", "H 2.813 -2.117 -0.453", "H 1.765 -0.271 -0.877", "H 3.036 0.204 -0.100", "H -0.096 -1.862 -0.503", "H -0.509 -2.836 0.648"], "the products' complex": ["C 2.549 0.514 2.315", "Si 1.130 1.008 1.217", "C 0.213 2.494 1.861", "C 1.687 1.223 -0.546", "O -0.612 -1.367 -1.578", "Si 0.254 -1.710 -2.895", "O -0.082 -0.197 1.305", "O 0.399 -1.454 0.752", "O -2.907 -2.346 -0.739", "O -2.865 -0.213 1.085", "O -2.004 0.955 -1.479", "H 3.322 1.302 2.310", "H 3.018 -0.420 1.967", "H 2.216 0.370 3.356", "H 0.889 3.366 1.886", "H -0.643 2.744 1.214", "H -0.159 2.324 2.884", "H 0.843 1.479 -1.204", "H 2.425 2.041 -0.599", "H 2.166 0.310 -0.931", "H 1.661 -2.097 -2.569", "H 0.344 -0.551 -3.837", "H -0.323 -2.845 -3.683", "H 0.005 -1.427 -0.203", "H -2.733 -3.213 -0.344", "H -2.972 -1.010 0.516", "H -1.897 -0.175 1.244", "H -2.023 -2.045 -1.110", "H -2.447 0.809 -0.623", "H -1.453 0.132 -1.573"]}, "run_times": ["search by a learned potential (OrbMol-v2) plus a model of solvation (30 atoms): 842 s on 32 vCPUs (Intel Xeon).", "convergence of saddles, with the descents to their ends, by B3LYP-D4 in C-PCM water, in PySCF, 2 runs (30 atoms): 628 to 829 s each on 8 vCPUs (Intel Xeon).", "relaxation of the lowest candidates by B3LYP-D4 in C-PCM water, in PySCF, 3 runs (30 atoms): 438 to 558 s each on 8 vCPUs (AMD EPYC, Intel Xeon).", "vibrations by B3LYP-D4 in C-PCM water, in PySCF, 6 runs (18 to 30 atoms): 165 to 1,218 s each on 16 vCPUs (AMD EPYC).", "search by a learned potential (OrbMol-v2) plus a model of solvation, 3 runs (12 to 18 atoms): 32 to 329 s each on 16 vCPUs (AMD EPYC).", "relaxation of the lowest candidates by B3LYP-D4 in C-PCM water, in PySCF, 5 runs (4 to 18 atoms): 17 to 288 s each on 4 vCPUs (AMD EPYC).", "vibrations by B3LYP-D4 in C-PCM water, in PySCF, 4 runs (4 to 16 atoms): 13 to 403 s each on 4 vCPUs (AMD EPYC).", "search by a learned potential (OrbMol-v2) plus a model of solvation, 2 runs (4 to 6 atoms): 18 to 60 s each on 4 vCPUs (AMD EPYC).", "def2-TZVPD single points in PySCF, in four functionals in SMD water, and in ωB97M-V also in C-PCM and a vacuum, 10 runs (4 to 30 atoms): 22 to 1,337 s each on 4 vCPUs (AMD EPYC, Intel Xeon)."]}